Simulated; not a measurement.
{"formula": "SrPdO(AsO4)", "space_group": "C2/c", "property": "a calculation that gave no result", "of": {"calculation": "the phonons' Boltzmann equation", "settings": {"functional": "r2SCAN", "temperature": 300, "grain": 100}}, "method": {"name": "the phonons' Boltzmann equation, for the crystal as relaxed in r²SCAN", "program": "dft"}, "notes": ["The remaining notes are on the crystal's structure and ground state.", "r²SCAN can choose the wrong magnetic order, or give one to a crystal that really has none."], "caution": "The crystal's structure or ground state is in some doubt; see the notes after the results.", "structure": {"cell": {"a": 7.273, "b": 9.362, "c": 6.825, "beta": 103.35}, "sites": [["Sr", "4e", 0, 0.3621, 0.25], ["Pd", "4a", 0, 0, 0], ["As", "4e", 0, 0.7132, 0.25], ["O", "4e", 0, 0.0867, 0.25], ["O", "8f", 0.1273, 0.3931, 0.9282], ["O", "8f", 0.1362, 0.1792, 0.636]], "relaxed_in": "r²SCAN", "starting_structure": "a calculated one from the Alexandria database"}, "ground_state": {"method": "r²SCAN", "program": "dft", "energy_above_hull_meV_per_atom": 71, "magnetic_order": "antiferromagnetic"}, "notes_on_the_results": {"notes": ["The conductivity isn't settled, since in 2 of the first 2 pairs of displaced supercells the electrons settled with other magnetic moments than the crystal's at rest. The supercells have other k-points and another smearing than the ground state, which can change a metal's moments too.", "The remaining notes are on the crystal's structure and ground state.", "In r²SCAN, a gap as narrow as this crystal's is often half the real one, or less."]}, "run_times": {"this_calculation": ["Drawing of randomly displaced supercells: 2 s on 4 vCPUs (Intel Xeon).", "r²SCAN single point, with its SCF unconverged, 2 runs (80 atoms, 18 k-points, spin-polarised): 15 to 18 min each on 16 vCPUs (AMD EPYC).", "r²SCAN single point, 2 runs (80 atoms, 18 k-points, spin-polarised): 23 to 51 min each on 32 vCPUs.", "r²SCAN single point, 2 runs (48 atoms, 3×3×3 k-mesh, spin-polarised): 14 to 15 min each on 16 vCPUs (AMD EPYC).", "Together these used 56 vCPU-hours."]}}